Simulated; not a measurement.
{"formula": "Eu5Pb3", "space_group": "I4/mcm", "property": "magnetic moments under pressure", "method": {"name": "r²SCAN, from cells of slightly less and more volume with the shape and atoms relaxed, at 0 K", "program": "dft", "known_error": "In our tests of r²SCAN on three strongly magnetic metals, the net moment's fall with pressure was within 12% of the measured one in two of them, but three times too small in YFe₂, and in 29 crystals whose d ln m/d ln V was 1 or more, another meta-GGA found no magnetic order in half, and typically differed by a factor of two in the rest."}, "notes": ["The values leave out spin–orbit coupling.", "The remaining notes are on the crystal's structure and ground state.", "r²SCAN puts Eu's filled 4f levels too high, which narrows the gap of a compound of divalent Eu or closes it, and its volume can be 5% too small.", "r²SCAN can choose the wrong magnetic order in a metal."], "caution": "The crystal's structure or ground state is in some doubt; see the notes after the results.", "values": {"log_moment_slope_with_log_volume": 0.01, "hydrostatic_bulk_modulus_GPa": 30.8}, "structure": {"cell": {"a": 12.92, "c": 6.461}, "sites": [["Eu", "4b", 0, 0.5, 0.25], ["Eu", "16k", 0.0848, 0.2175, 0], ["Pb", "4a", 0, 0, 0.25], ["Pb", "8h", 0.1585, 0.6585, 0]], "relaxed_in": "r²SCAN", "starting_structure": "a measured one from the Crystallography Open Database"}, "ground_state": {"method": "r²SCAN", "program": "dft", "energy_above_hull_meV_per_atom": 0, "magnetic_order": "antiferromagnetic"}, "notes_on_the_results": {"notes": ["With 2% less and more volume (steps of 0.02 in ln V), and the shape and atoms relaxed, in the same magnetic order, the pressure changes by +0.65 and −0.59 GPa, which is a bulk modulus of 30.8 GPa. Each 1% of volume changes a by 0.25% and c by 0.49%.", "The integral of the spin density's size, which is 4.53 μB per atom, changes by −0.02% when squeezed and by +0.02% when stretched, so d ln m/d ln V is 0.01.", "The remaining notes are on the crystal's structure and ground state.", "Learned potentials relaxed some other structures of this formula and put them higher, and DFT didn't calculate them, so one may still be lower.", "Spin–orbit coupling takes the ground state's density of states at the Fermi level from 1.47 to 2.06 per eV per atom. So large a change may come from a sharp peak, and is then unreliable."]}, "run_times": {"this_property": ["r²SCAN relaxation in a fixed cell, 5 runs (32 atoms, 80 k-points, spin-polarised): from 57 s (1 step) to 83 s (3 steps) on 16 vCPUs (Intel Xeon), summing to 5.8 min."]}}